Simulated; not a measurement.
{"formula": "BaIn2O4", "space_group": "P2_1/c", "property": "infrared spectrum", "method": {"name": "r²SCAN, from the harmonic vibrations at Γ and the Born charges", "program": "dft", "known_error": "In our tests of r²SCAN on 200 measured infrared and Raman lines of 41 crystals, half of the frequencies were within 1.6% and nine in ten within 7%, soft ones worst, but no intensity was compared with a measurement."}, "notes": ["By symmetry, the optical modes are 42Ag + 42Bg, seen in Raman spectra alone; and 41Au + 40Bu, seen in infrared spectra alone.", "Only a few kinds of bond are examined in naming a mode's motion, so it may also stretch others.", "The lines are at their harmonic, transverse frequencies. Stability away from Γ wasn't calculated. Intensities are areas, averaged over directions and for a mole of the formula as it's written. A relative one has the largest as 100, and is null where symmetry forbids the line. Brackets give the direction of the field that is absorbed. Only the main shares of the kinetic energy are given.", "The remaining notes are on the crystal's structure and ground state.", "The gap of an oxide of Zn, Cd, In or tetravalent Sn in r²SCAN is often half the real one."], "caution": "The crystal's structure or ground state is in some doubt; see the notes after the results.", "values": {"infrared_active_lines": 81, "strongest_line_cm-1": 296, "its_intensity_km_per_mol": 676, "total_intensity_km_per_mol": 4816, "highest_polar_longitudinal_frequency_cm-1": 714, "lines": [{"frequency_cm-1": 36, "symmetry": "Bg", "relative_intensity": null, "raman_active": true, "kinetic_energy": "In 57%, O 22%, Ba 22%"}, {"frequency_cm-1": 42, "symmetry": "Au (∥ b)", "relative_intensity": 0, "raman_active": false, "kinetic_energy": "Ba 56%, In 38%"}, {"frequency_cm-1": 52, "symmetry": "Bu (⊥ b)", "relative_intensity": 8, "raman_active": false, "kinetic_energy": "In 48%, Ba 32%, O 21%"}, {"frequency_cm-1": 53, "symmetry": "Ag", "relative_intensity": null, "raman_active": true, "kinetic_energy": "Ba 51%, In 36%"}, {"frequency_cm-1": 55, "symmetry": "Bg", "relative_intensity": null, "raman_active": true, "kinetic_energy": "Ba 76%, In 17%"}, {"frequency_cm-1": 60, "symmetry": "Bu (⊥ b)", "relative_intensity": 2, "raman_active": false, "kinetic_energy": "Ba 50%, In 41%"}, {"frequency_cm-1": 63, "symmetry": "Ag", "relative_intensity": null, "raman_active": true, "kinetic_energy": "Ba 76%, In 20%"}, {"frequency_cm-1": 63, "symmetry": "Au (∥ b)", "relative_intensity": 0, "raman_active": false, "kinetic_energy": "Ba 48%, In 39%"}, {"frequency_cm-1": 68, "symmetry": "Au (∥ b)", "relative_intensity": 0, "raman_active": false, "kinetic_energy": "Ba 50%, In 32%, O 18%"}, {"frequency_cm-1": 68, "symmetry": "Bu (⊥ b)", "relative_intensity": 0, "raman_active": false, "kinetic_energy": "Ba 57%, In 33%"}, {"frequency_cm-1": 70, "symmetry": "Ag", "relative_intensity": null, "raman_active": true, "kinetic_energy": "In 62%, Ba 24%"}, {"frequency_cm-1": 72, "symmetry": "Ag", "relative_intensity": null, "raman_active": true, "kinetic_energy": "In 53%, Ba 37%"}, {"frequency_cm-1": 77, "symmetry": "Bu (⊥ b)", "relative_intensity": 4, "raman_active": false, "kinetic_energy": "In 49%, Ba 43%"}, {"frequency_cm-1": 77, "symmetry": "Bg", "relative_intensity": null, "raman_active": true, "kinetic_energy": "Ba 47%, In 42%"}, {"frequency_cm-1": 80, "symmetry": "Au (∥ b)", "relative_intensity": 0, "raman_active": false, "kinetic_energy": "Ba 44%, In 44%"}, {"frequency_cm-1": 80, "symmetry": "Ag", "relative_intensity": null, "raman_active": true, "kinetic_energy": "Ba 79%, In 17%"}, {"frequency_cm-1": 81, "symmetry": "Au (∥ b)", "relative_intensity": 0, "raman_active": false, "kinetic_energy": "Ba 68%, In 19%"}, {"frequency_cm-1": 82, "symmetry": "Bg", "relative_intensity": null, "raman_active": true, "kinetic_energy": "Ba 54%, In 35%"}, {"frequency_cm-1": 84, "symmetry": "Bu (⊥ b)", "relative_intensity": 14, "raman_active": false, "kinetic_energy": "Ba 68%, In 19%"}, {"frequency_cm-1": 87, "symmetry": "Ag", "relative_intensity": null, "raman_active": true, "kinetic_energy": "Ba 76%, In 19%"}, {"frequency_cm-1": 89, "symmetry": "Au (∥ b)", "relative_intensity": 0, "raman_active": false, "kinetic_energy": "In 50%, Ba 37%"}, {"frequency_cm-1": 89, "symmetry": "Bg", "relative_intensity": null, "raman_active": true, "kinetic_energy": "Ba 48%, In 34%, O 18%"}, {"frequency_cm-1": 91, "symmetry": "Bu (⊥ b)", "relative_intensity": 0, "raman_active": false, "kinetic_energy": "Ba 68%, In 23%"}, {"frequency_cm-1": 96, "symmetry": "Bg", "relative_intensity": null, "raman_active": true, "kinetic_energy": "Ba 70%, In 21%"}, {"frequency_cm-1": 97, "symmetry": "Ag", "relative_intensity": null, "raman_active": true, "kinetic_energy": "Ba 63%, In 30%"}, {"frequency_cm-1": 101, "symmetry": "Bu (⊥ b)", "relative_intensity": 4, "raman_active": false, "kinetic_energy": "Ba 54%, In 28%, O 18%"}, {"frequency_cm-1": 102, "symmetry": "Bg", "relative_intensity": null, "raman_active": true, "kinetic_energy": "Ba 71%, In 23%"}, {"frequency_cm-1": 104, "symmetry": "Au (∥ b)", "relative_intensity": 0, "raman_active": false, "kinetic_energy": "In 41%, Ba 38%, O 21%"}, {"frequency_cm-1": 110, "symmetry": "Au (∥ b)", "relative_intensity": 1, "raman_active": false, "kinetic_energy": "Ba 50%, In 38%"}, {"frequency_cm-1": 114, "symmetry": "Bg", "relative_intensity": null, "raman_active": true, "kinetic_energy": "Ba 83%"}, {"frequency_cm-1": 117, "symmetry": "Ag", "relative_intensity": null, "raman_active": true, "kinetic_energy": "Ba 49%, In 40%"}, {"frequency_cm-1": 117, "symmetry": "Au (∥ b)", "relative_intensity": 2, "raman_active": false, "kinetic_energy": "In 49%, Ba 37%"}, {"frequency_cm-1": 117, "symmetry": "Bu (⊥ b)", "relative_intensity": 0, "raman_active": false, "kinetic_energy": "In 62%, Ba 25%"}, {"frequency_cm-1": 122, "symmetry": "Au (∥ b)", "relative_intensity": 0, "raman_active": false, "kinetic_energy": "In 59%, Ba 28%"}, {"frequency_cm-1": 123, "symmetry": "Ag", "relative_intensity": null, "raman_active": true, "kinetic_energy": "In 65%, Ba 25%"}, {"frequency_cm-1": 124, "symmetry": "Bg", "relative_intensity": null, "raman_active": true, "kinetic_energy": "In 60%, Ba 34%"}, {"frequency_cm-1": 126, "symmetry": "Bu (⊥ b)", "relative_intensity": 4, "raman_active": false, "kinetic_energy": "In 48%, Ba 43%"}, {"frequency_cm-1": 127, "symmetry": "Ag", "relative_intensity": null, "raman_active": true, "kinetic_energy": "In 80%"}, {"frequency_cm-1": 127, "symmetry": "Bg", "relative_intensity": null, "raman_active": true, "kinetic_energy": "In 64%, Ba 29%"}, {"frequency_cm-1": 134, "symmetry": "Bg", "relative_intensity": null, "raman_active": true, "kinetic_energy": "In 82%"}, {"frequency_cm-1": 136, "symmetry": "Ag", "relative_intensity": null, "raman_active": true, "kinetic_energy": "In 60%, O 24%, Ba 16%"}, {"frequency_cm-1": 136, "symmetry": "Au (∥ b)", "relative_intensity": 0, "raman_active": false, "kinetic_energy": "In 82%"}, {"frequency_cm-1": 140, "symmetry": "Bu (⊥ b)", "relative_intensity": 3, "raman_active": false, "kinetic_energy": "In 70%, O 19%"}, {"frequency_cm-1": 141, "symmetry": "Ag", "relative_intensity": null, "raman_active": true, "kinetic_energy": "In 48%, O 37%, Ba 15%"}, {"frequency_cm-1": 141, "symmetry": "Au (∥ b)", "relative_intensity": 6, "raman_active": false, "kinetic_energy": "In 53%, Ba 33%"}, {"frequency_cm-1": 144, "symmetry": "Bg", "relative_intensity": null, "raman_active": true, "kinetic_energy": "In 74%, O 21%"}, {"frequency_cm-1": 145, "symmetry": "Bu (⊥ b)", "relative_intensity": 6, "raman_active": false, "kinetic_energy": "In 60%, Ba 30%"}, {"frequency_cm-1": 153, "symmetry": "Bg", "relative_intensity": null, "raman_active": true, "kinetic_energy": "In 84%"}, {"frequency_cm-1": 157, "symmetry": "Au (∥ b)", "relative_intensity": 0, "raman_active": false, "kinetic_energy": "In 59%, O 24%, Ba 17%"}, {"frequency_cm-1": 160, "symmetry": "Ag", "relative_intensity": null, "raman_active": true, "kinetic_energy": "In 59%, O 33%"}, {"frequency_cm-1": 162, "symmetry": "Bu (⊥ b)", "relative_intensity": 9, "raman_active": false, "kinetic_energy": "In 44%, O 44%"}, {"frequency_cm-1": 167, "symmetry": "Ag", "relative_intensity": null, "raman_active": true, "kinetic_energy": "O 71%, In 17%"}, {"frequency_cm-1": 168, "symmetry": "Au (∥ b)", "relative_intensity": 0, "raman_active": false, "kinetic_energy": "O 49%, In 45%"}, {"frequency_cm-1": 171, "symmetry": "Au (∥ b)", "relative_intensity": 1, "raman_active": false, "kinetic_energy": "O 60%, In 25%, Ba 15%"}, {"frequency_cm-1": 173, "symmetry": "Bu (⊥ b)", "relative_intensity": 17, "raman_active": false, "kinetic_energy": "In 69%, O 28%"}, {"frequency_cm-1": 175, "symmetry": "Ag", "relative_intensity": null, "raman_active": true, "kinetic_energy": "In 65%, O 26%"}, {"frequency_cm-1": 176, "symmetry": "Bg", "relative_intensity": null, "raman_active": true, "kinetic_energy": "O 46%, In 45%"}, {"frequency_cm-1": 179, "symmetry": "Ag", "relative_intensity": null, "raman_active": true, "kinetic_energy": "In 67%, O 24%"}, {"frequency_cm-1": 181, "symmetry": "Bg", "relative_intensity": null, "raman_active": true, "kinetic_energy": "In 52%, O 44%"}, {"frequency_cm-1": 186, "symmetry": "Bu (⊥ b)", "relative_intensity": 5, "raman_active": false, "kinetic_energy": "In 69%, O 25%"}, {"frequency_cm-1": 188, "symmetry": "Ag", "relative_intensity": null, "raman_active": true, "kinetic_energy": "O 62%, In 32%"}, {"frequency_cm-1": 189, "symmetry": "Bg", "relative_intensity": null, "raman_active": true, "kinetic_energy": "In 72%, O 24%"}, {"frequency_cm-1": 189, "symmetry": "Au (∥ b)", "relative_intensity": 0, "raman_active": false, "kinetic_energy": "In 71%, O 24%"}, {"frequency_cm-1": 191, "symmetry": "Bu (⊥ b)", "relative_intensity": 11, "raman_active": false, "kinetic_energy": "O 51%, In 47%"}, {"frequency_cm-1": 192, "symmetry": "Au (∥ b)", "relative_intensity": 0, "raman_active": false, "kinetic_energy": "In 68%, O 30%"}, {"frequency_cm-1": 196, "symmetry": "Ag", "relative_intensity": null, "raman_active": true, "kinetic_energy": "In 70%, O 24%"}, {"frequency_cm-1": 199, "symmetry": "Bu (⊥ b)", "relative_intensity": 0, "raman_active": false, "kinetic_energy": "In 80%"}, {"frequency_cm-1": 200, "symmetry": "Bg", "relative_intensity": null, "raman_active": true, "kinetic_energy": "In 81%, O 17%"}, {"frequency_cm-1": 202, "symmetry": "Bg", "relative_intensity": null, "raman_active": true, "kinetic_energy": "In 62%, O 35%"}, {"frequency_cm-1": 203, "symmetry": "Ag", "relative_intensity": null, "raman_active": true, "kinetic_energy": "In 70%, O 28%"}, {"frequency_cm-1": 203, "symmetry": "Au (∥ b)", "relative_intensity": 0, "raman_active": false, "kinetic_energy": "In 80%, O 17%"}, {"frequency_cm-1": 208, "symmetry": "Ag", "relative_intensity": null, "raman_active": true, "kinetic_energy": "In 61%, O 36%"}, {"frequency_cm-1": 210, "symmetry": "Bg", "relative_intensity": null, "raman_active": true, "kinetic_energy": "In 61%, O 36%"}, {"frequency_cm-1": 211, "symmetry": "Bu (⊥ b)", "relative_intensity": 20, "raman_active": false, "kinetic_energy": "O 48%, In 46%"}, {"frequency_cm-1": 216, "symmetry": "Au (∥ b)", "relative_intensity": 4, "raman_active": false, "kinetic_energy": "O 80%, In 17%"}, {"frequency_cm-1": 218, "symmetry": "Ag", "relative_intensity": null, "raman_active": true, "kinetic_energy": "O 67%, In 25%"}, {"frequency_cm-1": 219, "symmetry": "Au (∥ b)", "relative_intensity": 2, "raman_active": false, "kinetic_energy": "O 93%"}, {"frequency_cm-1": 222, "symmetry": "Bu (⊥ b)", "relative_intensity": 2, "raman_active": false, "kinetic_energy": "O 58%, In 38%"}, {"frequency_cm-1": 227, "symmetry": "Bg", "relative_intensity": null, "raman_active": true, "kinetic_energy": "In 59%, O 33%"}, {"frequency_cm-1": 235, "symmetry": "Bg", "relative_intensity": null, "raman_active": true, "kinetic_energy": "O 77%, In 21%"}, {"frequency_cm-1": 237, "symmetry": "Ag", "relative_intensity": null, "raman_active": true, "kinetic_energy": "O 82%, In 17%"}, {"frequency_cm-1": 238, "symmetry": "Bu (⊥ b)", "relative_intensity": 11, "raman_active": false, "kinetic_energy": "O 69%, In 28%"}, {"frequency_cm-1": 239, "symmetry": "Au (∥ b)", "relative_intensity": 0, "raman_active": false, "kinetic_energy": "O 63%, In 35%"}, {"frequency_cm-1": 239, "symmetry": "Bg", "relative_intensity": null, "raman_active": true, "kinetic_energy": "O 74%, In 25%"}, {"frequency_cm-1": 243, "symmetry": "Bu (⊥ b)", "relative_intensity": 27, "raman_active": false, "kinetic_energy": "O 65%, In 35%"}, {"frequency_cm-1": 243, "symmetry": "Au (∥ b)", "relative_intensity": 47, "raman_active": false, "kinetic_energy": "O 87%", "motion": "stretches In–O"}, {"frequency_cm-1": 247, "symmetry": "Ag", "relative_intensity": null, "raman_active": true, "kinetic_energy": "O 74%, In 26%"}, {"frequency_cm-1": 249, "symmetry": "Au (∥ b)", "relative_intensity": 2, "raman_active": false, "kinetic_energy": "O 87%"}, {"frequency_cm-1": 251, "symmetry": "Bg", "relative_intensity": null, "raman_active": true, "kinetic_energy": "O 76%, In 20%"}, {"frequency_cm-1": 252, "symmetry": "Ag", "relative_intensity": null, "raman_active": true, "kinetic_energy": "O 73%, In 25%"}, {"frequency_cm-1": 258, "symmetry": "Au (∥ b)", "relative_intensity": 10, "raman_active": false, "kinetic_energy": "In 53%, O 46%"}, {"frequency_cm-1": 260, "symmetry": "Bu (⊥ b)", "relative_intensity": 5, "raman_active": false, "kinetic_energy": "O 76%, In 21%"}, {"frequency_cm-1": 262, "symmetry": "Ag", "relative_intensity": null, "raman_active": true, "kinetic_energy": "O 55%, In 44%"}, {"frequency_cm-1": 267, "symmetry": "Bu (⊥ b)", "relative_intensity": 16, "raman_active": false, "kinetic_energy": "O 73%, In 22%"}, {"frequency_cm-1": 269, "symmetry": "Au (∥ b)", "relative_intensity": 25, "raman_active": false, "kinetic_energy": "O 90%"}, {"frequency_cm-1": 269, "symmetry": "Ag", "relative_intensity": null, "raman_active": true, "kinetic_energy": "O 86%"}, {"frequency_cm-1": 269, "symmetry": "Bg", "relative_intensity": null, "raman_active": true, "kinetic_energy": "O 89%"}, {"frequency_cm-1": 272, "symmetry": "Bu (⊥ b)", "relative_intensity": 24, "raman_active": false, "kinetic_energy": "O 81%, In 18%"}, {"frequency_cm-1": 275, "symmetry": "Bu (⊥ b)", "relative_intensity": 7, "raman_active": false, "kinetic_energy": "O 89%"}, {"frequency_cm-1": 276, "symmetry": "Bg", "relative_intensity": null, "raman_active": true, "kinetic_energy": "O 93%", "motion": "stretches In–O"}, {"frequency_cm-1": 282, "symmetry": "Au (∥ b)", "relative_intensity": 27, "raman_active": false, "kinetic_energy": "O 73%, In 25%"}, {"frequency_cm-1": 283, "symmetry": "Ag", "relative_intensity": null, "raman_active": true, "kinetic_energy": "O 85%"}, {"frequency_cm-1": 289, "symmetry": "Au (∥ b)", "relative_intensity": 5, "raman_active": false, "kinetic_energy": "O 79%, In 19%"}, {"frequency_cm-1": 290, "symmetry": "Bg", "relative_intensity": null, "raman_active": true, "kinetic_energy": "O 91%"}, {"frequency_cm-1": 296, "symmetry": "Bu (⊥ b)", "relative_intensity": 100, "raman_active": false, "kinetic_energy": "O 80%, In 19%"}, {"frequency_cm-1": 300, "symmetry": "Bg", "relative_intensity": null, "raman_active": true, "kinetic_energy": "O 83%, In 16%"}, {"frequency_cm-1": 300, "symmetry": "Ag", "relative_intensity": null, "raman_active": true, "kinetic_energy": "O 89%"}, {"frequency_cm-1": 304, "symmetry": "Bu (⊥ b)", "relative_intensity": 12, "raman_active": false, "kinetic_energy": "O 92%"}, {"frequency_cm-1": 309, "symmetry": "Au (∥ b)", "relative_intensity": 30, "raman_active": false, "kinetic_energy": "O 95%"}, {"frequency_cm-1": 313, "symmetry": "Ag", "relative_intensity": null, "raman_active": true, "kinetic_energy": "O 96%"}, {"frequency_cm-1": 322, "symmetry": "Bg", "relative_intensity": null, "raman_active": true, "kinetic_energy": "O 97%"}, {"frequency_cm-1": 322, "symmetry": "Bu (⊥ b)", "relative_intensity": 2, "raman_active": false, "kinetic_energy": "O 96%"}, {"frequency_cm-1": 327, "symmetry": "Au (∥ b)", "relative_intensity": 0, "raman_active": false, "kinetic_energy": "O 93%", "motion": "stretches In–O"}, {"frequency_cm-1": 329, "symmetry": "Ag", "relative_intensity": null, "raman_active": true, "kinetic_energy": "O 94%", "motion": "stretches In–O"}, {"frequency_cm-1": 333, "symmetry": "Bg", "relative_intensity": null, "raman_active": true, "kinetic_energy": "O 94%"}, {"frequency_cm-1": 338, "symmetry": "Ag", "relative_intensity": null, "raman_active": true, "kinetic_energy": "O 92%"}, {"frequency_cm-1": 338, "symmetry": "Bu (⊥ b)", "relative_intensity": 8, "raman_active": false, "kinetic_energy": "O 94%"}, {"frequency_cm-1": 346, "symmetry": "Bu (⊥ b)", "relative_intensity": 22, "raman_active": false, "kinetic_energy": "O 95%", "motion": "stretches In–O"}, {"frequency_cm-1": 348, "symmetry": "Bg", "relative_intensity": null, "raman_active": true, "kinetic_energy": "O 97%", "motion": "stretches In–O"}, {"frequency_cm-1": 350, "symmetry": "Au (∥ b)", "relative_intensity": 0, "raman_active": false, "kinetic_energy": "O 94%", "motion": "stretches In–O"}, {"frequency_cm-1": 353, "symmetry": "Bg", "relative_intensity": null, "raman_active": true, "kinetic_energy": "O 93%", "motion": "stretches In–O"}, {"frequency_cm-1": 372, "symmetry": "Au (∥ b)", "relative_intensity": 7, "raman_active": false, "kinetic_energy": "O 92%", "motion": "stretches In–O"}, {"frequency_cm-1": 374, "symmetry": "Bu (⊥ b)", "relative_intensity": 10, "raman_active": false, "kinetic_energy": "O 95%", "motion": "stretches In–O"}, {"frequency_cm-1": 377, "symmetry": "Ag", "relative_intensity": null, "raman_active": true, "kinetic_energy": "O 96%"}, {"frequency_cm-1": 401, "symmetry": "Au (∥ b)", "relative_intensity": 2, "raman_active": false, "kinetic_energy": "O 98%", "motion": "stretches In–O"}, {"frequency_cm-1": 411, "symmetry": "Bu (⊥ b)", "relative_intensity": 2, "raman_active": false, "kinetic_energy": "O 98%"}, {"frequency_cm-1": 411, "symmetry": "Ag", "relative_intensity": null, "raman_active": true, "kinetic_energy": "O 94%", "motion": "stretches In–O"}, {"frequency_cm-1": 411, "symmetry": "Bg", "relative_intensity": null, "raman_active": true, "kinetic_energy": "O 93%"}, {"frequency_cm-1": 415, "symmetry": "Bg", "relative_intensity": null, "raman_active": true, "kinetic_energy": "O 91%"}, {"frequency_cm-1": 426, "symmetry": "Bu (⊥ b)", "relative_intensity": 14, "raman_active": false, "kinetic_energy": "O 93%", "motion": "stretches In–O"}, {"frequency_cm-1": 433, "symmetry": "Au (∥ b)", "relative_intensity": 7, "raman_active": false, "kinetic_energy": "O 94%", "motion": "stretches In–O"}, {"frequency_cm-1": 437, "symmetry": "Bu (⊥ b)", "relative_intensity": 1, "raman_active": false, "kinetic_energy": "O 95%", "motion": "stretches In–O"}, {"frequency_cm-1": 455, "symmetry": "Ag", "relative_intensity": null, "raman_active": true, "kinetic_energy": "O 96%", "motion": "stretches In–O"}, {"frequency_cm-1": 459, "symmetry": "Bg", "relative_intensity": null, "raman_active": true, "kinetic_energy": "O 96%", "motion": "stretches In–O"}, {"frequency_cm-1": 465, "symmetry": "Au (∥ b)", "relative_intensity": 0, "raman_active": false, "kinetic_energy": "O 92%", "motion": "stretches In–O"}, {"frequency_cm-1": 465, "symmetry": "Bg", "relative_intensity": null, "raman_active": true, "kinetic_energy": "O 97%", "motion": "stretches In–O"}, {"frequency_cm-1": 473, "symmetry": "Ag", "relative_intensity": null, "raman_active": true, "kinetic_energy": "O 96%", "motion": "stretches In–O"}, {"frequency_cm-1": 490, "symmetry": "Ag", "relative_intensity": null, "raman_active": true, "kinetic_energy": "O 96%", "motion": "stretches In–O"}, {"frequency_cm-1": 492, "symmetry": "Bg", "relative_intensity": null, "raman_active": true, "kinetic_energy": "O 96%", "motion": "stretches In–O"}, {"frequency_cm-1": 493, "symmetry": "Au (∥ b)", "relative_intensity": 21, "raman_active": false, "kinetic_energy": "O 95%", "motion": "stretches In–O"}, {"frequency_cm-1": 504, "symmetry": "Bu (⊥ b)", "relative_intensity": 13, "raman_active": false, "kinetic_energy": "O 90%", "motion": "stretches In–O"}, {"frequency_cm-1": 511, "symmetry": "Au (∥ b)", "relative_intensity": 0, "raman_active": false, "kinetic_energy": "O 94%", "motion": "stretches In–O"}, {"frequency_cm-1": 517, "symmetry": "Ag", "relative_intensity": null, "raman_active": true, "kinetic_energy": "O 97%", "motion": "stretches In–O"}, {"frequency_cm-1": 524, "symmetry": "Bu (⊥ b)", "relative_intensity": 10, "raman_active": false, "kinetic_energy": "O 96%", "motion": "stretches In–O"}, {"frequency_cm-1": 527, "symmetry": "Bg", "relative_intensity": null, "raman_active": true, "kinetic_energy": "O 97%", "motion": "stretches In–O"}, {"frequency_cm-1": 531, "symmetry": "Ag", "relative_intensity": null, "raman_active": true, "kinetic_energy": "O 96%", "motion": "stretches In–O"}, {"frequency_cm-1": 538, "symmetry": "Au (∥ b)", "relative_intensity": 1, "raman_active": false, "kinetic_energy": "O 97%", "motion": "stretches In–O"}, {"frequency_cm-1": 539, "symmetry": "Ag", "relative_intensity": null, "raman_active": true, "kinetic_energy": "O 96%", "motion": "stretches In–O"}, {"frequency_cm-1": 540, "symmetry": "Bu (⊥ b)", "relative_intensity": 34, "raman_active": false, "kinetic_energy": "O 97%", "motion": "stretches In–O"}, {"frequency_cm-1": 552, "symmetry": "Bg", "relative_intensity": null, "raman_active": true, "kinetic_energy": "O 97%", "motion": "stretches In–O"}, {"frequency_cm-1": 558, "symmetry": "Au (∥ b)", "relative_intensity": 2, "raman_active": false, "kinetic_energy": "O 98%", "motion": "stretches In–O"}, {"frequency_cm-1": 560, "symmetry": "Bu (⊥ b)", "relative_intensity": 4, "raman_active": false, "kinetic_energy": "O 99%", "motion": "stretches In–O"}, {"frequency_cm-1": 579, "symmetry": "Bg", "relative_intensity": null, "raman_active": true, "kinetic_energy": "O 95%", "motion": "stretches In–O"}, {"frequency_cm-1": 582, "symmetry": "Bu (⊥ b)", "relative_intensity": 21, "raman_active": false, "kinetic_energy": "O 96%", "motion": "stretches In–O"}, {"frequency_cm-1": 587, "symmetry": "Bg", "relative_intensity": null, "raman_active": true, "kinetic_energy": "O 95%", "motion": "stretches In–O"}, {"frequency_cm-1": 592, "symmetry": "Ag", "relative_intensity": null, "raman_active": true, "kinetic_energy": "O 97%", "motion": "stretches In–O"}, {"frequency_cm-1": 602, "symmetry": "Au (∥ b)", "relative_intensity": 27, "raman_active": false, "kinetic_energy": "O 95%", "motion": "stretches In–O"}, {"frequency_cm-1": 602, "symmetry": "Ag", "relative_intensity": null, "raman_active": true, "kinetic_energy": "O 94%", "motion": "stretches In–O"}, {"frequency_cm-1": 606, "symmetry": "Au (∥ b)", "relative_intensity": 8, "raman_active": false, "kinetic_energy": "O 94%", "motion": "stretches In–O"}, {"frequency_cm-1": 641, "symmetry": "Bu (⊥ b)", "relative_intensity": 12, "raman_active": false, "kinetic_energy": "O 97%", "motion": "stretches In–O"}, {"frequency_cm-1": 645, "symmetry": "Bg", "relative_intensity": null, "raman_active": true, "kinetic_energy": "O 96%", "motion": "stretches In–O"}, {"frequency_cm-1": 656, "symmetry": "Au (∥ b)", "relative_intensity": 0, "raman_active": false, "kinetic_energy": "O 96%", "motion": "stretches In–O"}, {"frequency_cm-1": 662, "symmetry": "Ag", "relative_intensity": null, "raman_active": true, "kinetic_energy": "O 97%", "motion": "stretches In–O"}, {"frequency_cm-1": 709, "symmetry": "Bu (⊥ b)", "relative_intensity": 4, "raman_active": false, "kinetic_energy": "O 97%", "motion": "stretches In–O"}, {"frequency_cm-1": 711, "symmetry": "Bg", "relative_intensity": null, "raman_active": true, "kinetic_energy": "O 97%", "motion": "stretches In–O"}]}, "structure": {"cell": {"a": 10.424, "b": 5.847, "c": 14.478, "beta": 110.06}, "sites": [["Ba", "4e", 0.0799, 0.2438, 0.4384], ["Ba", "4e", 0.2461, 0.7436, 0.3092], ["In", "4e", 0.0821, 0.2433, 0.1864], ["In", "4e", 0.2729, 0.7496, 0.5701], ["In", "4e", 0.3784, 0.2457, 0.6929], ["In", "4e", 0.4445, 0.2462, 0.4462], ["O", "4e", 0.0089, 0.0175, 0.2677], ["O", "4e", 0.0914, 0.6948, 0.4463], ["O", "4e", 0.1881, 0.0419, 0.6149], ["O", "4e", 0.2155, 0.5069, 0.6543], ["O", "4e", 0.2833, 0.2025, 0.8168], ["O", "4e", 0.367, 0.5755, 0.9803], ["O", "4e", 0.419, 0.0523, 0.065], ["O", "4e", 0.4614, 0.5958, 0.1917]], "relaxed_in": "r²SCAN", "starting_structure": "a calculated one from the Materials Project"}, "ground_state": {"method": "r²SCAN", "program": "dft", "energy_above_hull_meV_per_atom": 20, "magnetic_order": "none"}, "notes_on_the_results": {"notes": ["The Born charges, as means over directions and each element's atoms, are 2.73 for Ba, 3.31 for In and −2.34 for O. A line's dipole needn't follow from the mean Born charges, since their principal values run from −2.99 to −1.73 for O.", "The remaining notes are on the crystal's structure and ground state.", "The crystal lies 20 meV per atom above another structure of this formula, one from OQMD in space group P2_1/m."]}, "run_times": {"this_property": ["r²SCAN DFPT Γ-point phonons, permittivity and Born charges with their ground state (56 atoms, 18 k-points, further k-points of its own for the field's response): 10 min on 16 vCPUs (AMD EPYC)."]}}